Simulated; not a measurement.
{"formula": "BiCuNiO4", "space_group": "Imma", "property": "magnetic moments under pressure", "method": {"name": "r²SCAN+U (U = 2.4 eV on Ni), from cells of slightly less and more volume with the shape and atoms relaxed, at 0 K", "program": "dft", "known_error": "In our tests of r²SCAN on three strongly magnetic metals, the net moment's fall with pressure was within 12% of the measured one in two of them, but three times too small in YFe₂, and in 29 crystals whose d ln m/d ln V was 1 or more, another meta-GGA found no magnetic order in half, and typically differed by a factor of two in the rest."}, "notes": ["The values leave out spin–orbit coupling.", "The remaining notes are on the crystal's structure and ground state.", "r²SCAN binds monovalent Cu in oxides too weakly against divalent Cu and the metal, by about 0.1 eV for each Cu atom in our test against measurement. So it makes Cu₂O unstable against CuO and Cu, though the real one is stable.", "r²SCAN+U can choose the wrong magnetic order, or give one to a crystal that really has none."], "caution": "The crystal's structure or ground state is in some doubt; see the notes after the results.", "values": {"log_moment_slope_with_log_volume": 0.34, "hydrostatic_bulk_modulus_GPa": 130}, "structure": {"cell": {"a": 6.059, "b": 6.538, "c": 8.655}, "sites": [["Bi", "4a", 0, 0, 0], ["Cu", "4e", 0, 0.25, 0.6421], ["Ni", "4c", 0.25, 0.25, 0.25], ["O", "8h", 0, 0.0269, 0.2448], ["O", "8i", 0.243, 0.25, 0.0059]], "relaxed_in": "r²SCAN+U (U = 2.4 eV on Ni)", "starting_structure": "a calculated one from the Alexandria database"}, "ground_state": {"method": "r²SCAN+U", "program": "dft", "energy_above_hull_meV_per_atom": 159, "magnetic_order": "antiferromagnetic"}, "notes_on_the_results": {"notes": ["With 2% less and more volume (steps of 0.02 in ln V), and the shape and atoms relaxed, in the same magnetic order, the pressure changes by +2.71 and −2.48 GPa, which is a bulk modulus of 130 GPa. Each 1% of volume changes a by 0.44%, b by 0.22% and c by 0.34%.", "The integral of the spin density's size, which is 0.31 μB per atom, changes by −0.62% when squeezed and by +0.72% when stretched, so d ln m/d ln V is 0.34.", "The remaining notes are on the crystal's structure and ground state.", "The crystal comes out as a metal with its U, which suits insulators: a U favours moments, and an order of charges or orbitals that would open a gap can be missed."]}, "run_times": {"this_property": ["r²SCAN+U relaxation in a fixed cell, 6 runs (28 atoms, 240 k-points, spin-polarised): from 98 s (3 steps) to 3.4 min (5 steps) on 16 vCPUs (Intel Xeon), summing to 16 min."]}}